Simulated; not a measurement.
{"material": "amorphous SiO₂/largely crystalline HfO₂ with an oxide layer of 50% Be and 50% La, at 3.6×10¹⁴ cations/cm²", "family": "thinner and thicker dipole layers between amorphous silica and largely crystalline hafnia", "design": {"dopant": "La", "codopant": "Be", "share": 50, "cations": 4}, "added_cations_1e14_per_cm2": {"Be": 1.81, "La": 1.81}, "method": "Learned potentials made this structure. NEP89 quenched the two films, and PET-MAD relaxed them, and then, with every mass set to 25 u, melted the middle of the stack at 5000 K, held it at 3200 K for 4.5 ps, cooled it to 1400 K in 9 ps and then to 100 K, and relaxed it. r²SCAN at 500 eV (PAW, Γ point, dipole correction) then relaxed it for up to 12 steps, towards 0.12 eV/Å. Atoms tagged 0 stayed where the potentials put them, and those tagged 2 moved as one body. The undoped stacks' and crystalline oxides' values were calculated beforehand in the DFT code, with the same PAW files. A threshold shift is the vacuum step of a blank, which is the same stack with a layer of HfO₂, less this stack's. The blank's layer has as many cations as this one. What HSE06 adds to the blank is taken from a blank with eight. No cell was tested for whether bonds still join the silica to the hafnia.", "check_against_measurements": "At this dose the method failed its check. With La, Al and Y, mean shifts from the blank were 0.165 V off, where predicting no shift gives 0.166, though the three came out in the measured order. From the stack with no layer, which wasn't the check's zero, they were 0.05 V off. The measured values were interpolated or scaled from other doses, and the other elements and quantities are unchecked at this one. No measured shift was compared for Be. Measured with La alone, in other stacks: −55 mV for each 10¹⁴/cm² (Suarez-Segovia et al., IEEE Electron Device Letters), and −0.35 V from a cap of unknown dose (Sato et al., VLSI Symposium 2008).", "limits": "There is no silicon channel, gate metal or fixed charge, and the layer was put at the interface by hand. The potentials have no explicit long-range electrostatics. PET-MAD's energies favour large dipoles more than r²SCAN's do, so it probably exaggerates differences between layers. The slab's free faces can set its gap. The melt's height is fixed by an assumed volume for each oxide, which the added thickness mostly repeats.", "note": "This is one small glass. Its step scatters from glass to glass by 0.6 to 1.2 V, depending on the layer, so only the mean of many is a prediction. A state's shares are as the DFT code divides it among the atoms, and another division would give other shares.", "zero_of_the_shifts": "The blank only adds HfO₂ to HfO₂, which should shift nothing, yet its vacuum step lies 0.21 ± 0.05 V from that of the stack with no layer, for an unknown cause. So the zero of these shifts is unsure by about that much, and those from the blank were mostly more negative than the measured ones.", "threshold_shift_of_all_cells_V": {"mean": -0.301, "standard_error": 0.077, "cells": 127, "mean_from_the_stack_with_no_layer": -0.089}, "r2SCAN": {"vacuum_step_hafnia_less_silica_eV": -0.993, "slab_gap_eV": 4.302, "highest_filled_state_shares": {"O": 0.95, "Si": 0.0, "Hf": 0.04, "Be": 0.0, "La": 0.0}, "lowest_empty_state_shares": {"O": 0.4, "Si": 0.0, "Hf": 0.59, "Be": 0.0, "La": 0.0}, "threshold_shift_V": -0.875, "largest_force_left_eV_per_angstrom": 0.232, "dopants": {"Be": {"effective_coordination_number": 2.97, "oxygen_bond_angstrom": 1.541, "share_of_its_oxygens_on_Si": 0.17, "share_of_its_oxygens_on_Hf": 0.83}, "La": {"effective_coordination_number": 4.35, "oxygen_bond_angstrom": 2.333, "share_of_its_oxygens_on_Si": 0.71, "share_of_its_oxygens_on_Hf": 0.29}}, "Si_O_Si_bridges": 42, "oxygens_on_one_Si": 12, "O_O_bonds": 0}, "structure_from_the_learned_potentials": {"cell_angstrom": [10.5, 10.5, 27.0], "elements": "O O O O Si O O Si Si Si O O Si O O O O Si Si O O O O O Si Si O Si O O O O O Si Si Si O Si Si Si Si O O O O O O Si O O O O O O O O O O Si Si Si O O Si O O Si O O O Si O O O Hf O O Hf O O O Hf O O Hf O Hf Hf O O O O Hf Hf Hf O O O Hf Hf O O O O O O O Hf Hf Hf Hf O O Hf Hf O O O O Hf O O Hf Hf O Hf O Hf O O O Hf O O O O O O Hf O O O O O O Be La O O O La Be O", "tags": "010010111110011101101110100110101000000001110010011010100001000001101110212112121222212221121112211222222211111112221111121121121212121222221211111111111", "positions_angstrom": [[6.782, 2.084, 7.26], [9.398, 8.304, 10.556], [2.41, 1.189, 8.057], [6.141, 0.869, 5.02], [0.437, 5.682, 13.694], [6.708, 7.78, 6.288], [0.923, 6.873, 10.061], [2.214, 0.536, 9.506], [0.156, 5.527, 9.49], [6.765, 6.418, 12.087], [7.143, 4.838, 12.052], [4.824, 8.987, 5.141], [7.979, 6.825, 6.706], [5.329, 2.715, 11.739], [4.573, 6.098, 9.756], [9.116, 5.751, 9.989], [10.348, 5.186, 7.942], [0.301, 7.789, 11.3], [8.475, 7.228, 9.703], [9.706, 1.882, 7.662], [3.558, 0.9, 10.546], [7.345, 7.278, 13.322], [7.701, 2.312, 12.449], [5.014, 4.557, 7.457], [4.008, 2.522, 10.861], [10.426, 5.354, 6.326], [1.465, 5.712, 5.875], [1.868, 4.368, 11.61], [2.133, 9.442, 9.112], [2.702, 5.34, 8.152], [2.711, 3.002, 11.742], [10.083, 3.88, 5.77], [2.8, 5.647, 11.622], [9.359, 0.531, 8.497], [7.016, 2.098, 5.647], [4.957, 0.007, 5.748], [5.346, 5.989, 5.198], [6.513, 0.741, 8.117], [1.21, 9.049, 7.78], [5.143, 7.518, 5.808], [9.977, 2.309, 6.116], [7.111, 7.178, 10.626], [1.142, 1.668, 16.164], [0.771, 4.298, 12.804], [9.336, 6.486, 5.831], [7.905, 10.429, 8.135], [3.548, 8.166, 11.281], [2.366, 6.455, 7.025], [0.948, 1.643, 5.781], [2.486, 4.019, 18.035], [6.079, 1.002, 9.631], [7.331, 5.355, 6.896], [9.594, 5.463, 14.536], [8.602, 1.874, 5.307], [4.0, 3.479, 9.561], [1.222, 7.476, 7.571], [6.362, 3.542, 5.247], [3.753, 7.246, 6.671], [2.174, 0.802, 6.461], [4.003, 6.646, 11.201], [5.979, 4.816, 6.177], [10.334, 9.829, 8.056], [5.356, 10.391, 7.346], [4.13, 4.898, 8.773], [1.809, 9.721, 6.433], [0.895, 4.286, 10.265], [6.542, 3.426, 12.684], [3.577, 0.885, 5.641], [9.044, 0.911, 10.052], [6.833, 9.35, 15.057], [7.838, 8.147, 14.617], [8.545, 7.534, 8.026], [7.667, 5.549, 20.153], [4.26, 1.44, 16.209], [2.415, 6.668, 20.45], [0.842, 9.549, 15.98], [6.02, 3.656, 16.866], [9.417, 1.417, 20.451], [9.149, 9.511, 17.675], [7.665, 8.076, 19.961], [2.347, 9.363, 18.039], [4.165, 4.085, 21.55], [4.157, 2.828, 19.967], [5.915, 8.041, 21.913], [2.415, 1.42, 20.451], [0.553, 4.363, 16.558], [5.917, 6.667, 20.445], [4.164, 9.334, 21.548], [2.418, 5.234, 21.98], [2.492, 10.267, 13.98], [1.784, 5.951, 14.521], [0.662, 8.075, 19.964], [7.567, 8.068, 17.885], [2.509, 0.224, 16.423], [4.175, 2.909, 17.668], [5.918, 5.233, 21.974], [0.663, 2.826, 19.969], [5.881, 6.987, 18.297], [5.877, 0.124, 16.303], [5.916, 1.417, 20.45], [9.416, 2.79, 21.922], [2.413, 8.042, 21.919], [5.915, 10.481, 21.976], [2.416, 10.483, 21.978], [4.165, 0.302, 20.158], [7.665, 2.825, 19.966], [4.185, 9.351, 16.212], [9.499, 5.723, 16.515], [7.524, 2.748, 17.825], [0.848, 2.754, 17.74], [4.196, 8.266, 17.906], [9.283, 8.702, 14.23], [6.113, 9.504, 17.901], [0.665, 9.33, 21.549], [7.666, 9.33, 21.547], [9.416, 10.48, 21.978], [5.169, 6.448, 12.281], [0.669, 6.914, 16.677], [7.946, 7.204, 16.001], [0.445, 9.755, 13.945], [9.294, 6.969, 18.325], [7.666, 0.3, 20.16], [2.289, 5.434, 16.472], [3.356, 9.892, 12.227], [9.415, 8.039, 21.916], [0.485, 8.529, 17.738], [2.954, 6.731, 17.922], [7.667, 4.083, 21.546], [5.795, 1.674, 18.388], [9.415, 5.232, 21.976], [10.126, 0.836, 13.332], [0.666, 4.082, 21.553], [2.533, 1.507, 18.266], [5.914, 2.793, 21.918], [1.065, 1.1, 10.393], [0.666, 0.299, 20.158], [0.668, 5.547, 20.16], [2.414, 2.792, 21.923], [9.418, 6.666, 20.446], [4.157, 8.077, 19.964], [9.494, 1.658, 18.269], [4.165, 5.551, 20.159], [7.714, 1.113, 16.586], [5.989, 3.674, 14.145], [3.912, 4.338, 15.958], [5.356, 3.999, 15.473], [7.054, 0.268, 11.473], [5.168, 10.207, 12.604], [0.056, 6.747, 12.512], [8.653, 4.303, 17.535], [10.034, 2.247, 11.669], [8.916, 0.493, 17.369], [1.061, 9.025, 12.023]]}, "structure_after_r2SCAN": {"cell_angstrom": [10.5, 10.5, 27.0], "elements": "O O O O Si O O Si Si Si O O Si O O O O Si Si O O O O O Si Si O Si O O O O O Si Si Si O Si Si Si Si O O O O O O Si O O O O O O O O O O Si Si Si O O Si O O Si O O O Si O O O Hf O O Hf O O O Hf O O Hf O Hf Hf O O O O Hf Hf Hf O O O Hf Hf O O O O O O O Hf Hf Hf Hf O O Hf Hf O O O O Hf O O Hf Hf O Hf O Hf O O O Hf O O O O O O Hf O O O O O O Be La O O O La Be O", "tags": "010010111110011101101110100110101000000001110010011010100001000001101110212112121222212221121112211222222211111112221111121121121212121222221211111111111", "positions_angstrom": [[6.782, 2.084, 7.26], [9.374, 8.272, 10.538], [2.41, 1.189, 8.057], [6.141, 0.869, 5.02], [0.52, 5.567, 13.509], [6.708, 7.78, 6.288], [0.95, 6.878, 9.995], [2.216, 0.512, 9.495], [0.194, 5.519, 9.469], [6.767, 6.279, 11.874], [7.107, 4.705, 11.74], [4.824, 8.987, 5.141], [7.979, 6.825, 6.706], [5.315, 2.644, 11.73], [4.607, 6.116, 9.701], [9.163, 5.73, 9.996], [10.348, 5.186, 7.942], [0.31, 7.774, 11.23], [8.492, 7.185, 9.662], [9.706, 1.882, 7.662], [3.592, 0.831, 10.486], [7.479, 7.075, 13.057], [7.716, 2.226, 12.325], [5.014, 4.557, 7.457], [4.059, 2.444, 10.786], [10.426, 5.354, 6.326], [1.465, 5.712, 5.875], [1.947, 4.279, 11.464], [2.141, 9.424, 9.1], [2.702, 5.34, 8.152], [2.758, 2.915, 11.656], [10.083, 3.88, 5.77], [2.84, 5.578, 11.508], [9.359, 0.531, 8.497], [7.016, 2.098, 5.647], [4.957, 0.007, 5.748], [5.346, 5.989, 5.198], [6.513, 0.741, 8.117], [1.21, 9.049, 7.78], [5.143, 7.518, 5.808], [9.977, 2.309, 6.116], [7.072, 7.106, 10.457], [0.879, 0.998, 15.766], [0.832, 4.193, 12.626], [9.336, 6.486, 5.831], [7.905, 10.429, 8.135], [3.57, 8.129, 11.248], [2.366, 6.455, 7.025], [0.948, 1.643, 5.781], [2.369, 3.464, 17.628], [6.092, 0.972, 9.641], [7.331, 5.355, 6.896], [9.646, 5.228, 14.234], [8.602, 1.874, 5.307], [4.037, 3.464, 9.533], [1.222, 7.476, 7.571], [6.362, 3.542, 5.247], [3.753, 7.246, 6.671], [2.174, 0.802, 6.461], [4.023, 6.614, 11.152], [5.979, 4.816, 6.177], [10.334, 9.829, 8.056], [5.356, 10.391, 7.346], [4.13, 4.898, 8.773], [1.809, 9.721, 6.433], [0.967, 4.245, 10.135], [6.582, 3.355, 12.53], [3.577, 0.885, 5.641], [9.054, 0.88, 10.046], [6.881, 8.659, 15.264], [7.952, 7.719, 14.46], [8.545, 7.534, 8.026], [7.63, 4.955, 19.718], [4.219, 1.014, 15.868], [2.378, 6.074, 20.014], [0.911, 8.941, 15.679], [6.119, 3.3, 16.692], [9.38, 0.823, 20.016], [9.129, 8.932, 17.29], [7.628, 7.481, 19.526], [2.348, 8.825, 17.731], [4.128, 3.49, 21.114], [4.12, 2.234, 19.531], [5.879, 7.447, 21.477], [2.378, 0.825, 20.016], [0.646, 3.811, 15.897], [5.881, 6.073, 20.009], [4.128, 8.74, 21.112], [2.381, 4.64, 21.544], [2.45, 10.166, 13.872], [1.893, 5.784, 14.307], [0.626, 7.481, 19.528], [7.483, 7.56, 17.42], [2.49, -0.265, 16.134], [4.121, 2.446, 17.31], [5.882, 4.639, 21.538], [0.627, 2.231, 19.533], [5.843, 6.41, 17.82], [5.801, -0.32, 16.19], [5.88, 0.823, 20.014], [9.38, 2.196, 21.486], [2.376, 7.447, 21.484], [5.879, 9.887, 21.541], [2.38, 9.889, 21.542], [4.128, -0.292, 19.722], [7.628, 2.231, 19.53], [4.157, 8.91, 15.874], [9.544, 5.144, 16.221], [7.577, 2.19, 17.448], [0.661, 2.279, 17.244], [4.17, 7.731, 17.524], [9.264, 8.55, 14.094], [5.967, 8.97, 17.745], [0.629, 8.736, 21.113], [7.63, 8.735, 21.111], [9.38, 9.886, 21.543], [5.198, 6.381, 12.213], [0.656, 6.289, 16.51], [8.056, 6.575, 15.658], [0.367, 9.72, 13.826], [9.146, 6.338, 17.934], [7.63, -0.294, 19.724], [2.31, 4.936, 16.131], [3.416, 9.855, 12.178], [9.378, 7.444, 21.48], [0.479, 8.002, 17.406], [2.93, 6.177, 17.618], [7.631, 3.489, 21.111], [5.784, 1.081, 17.912], [9.378, 4.638, 21.54], [9.861, 0.663, 13.101], [0.63, 3.488, 21.117], [2.457, 1.006, 17.828], [5.878, 2.198, 21.482], [1.082, 1.09, 10.384], [0.63, -0.296, 19.723], [0.631, 4.953, 19.724], [2.378, 2.198, 21.488], [9.381, 6.072, 20.011], [4.12, 7.483, 19.528], [9.46, 0.995, 17.898], [4.128, 4.957, 19.723], [7.704, 0.587, 16.187], [6.195, 3.718, 14.016], [4.0, 3.92, 15.707], [5.491, 3.772, 15.334], [7.169, 0.131, 11.45], [5.212, 10.144, 12.636], [0.145, 6.694, 12.407], [9.1, 3.446, 17.206], [10.03, 2.263, 11.636], [8.901, -0.096, 16.949], [1.039, 9.023, 11.94]]}, "run_times": ["melt and quench of 2 cells with the learned potential PET-MAD, 64 runs (153 atoms): 1,815 to 4,744 s each on 4 vCPUs (AMD EPYC, Intel Xeon).", "r²SCAN relaxation, 127 runs (153 atoms): 96 to 649 s each on 16 vCPUs (AMD EPYC, Intel Xeon).", "HSE06 single point, 4 runs (153 atoms): 370 to 755 s each on 16 vCPUs (AMD EPYC, Intel Xeon)."]}